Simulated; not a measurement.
{"material": "amorphous SiO₂/largely crystalline HfO₂ with an oxide layer of 50% Al and 50% Zr", "family": "dipole layers between amorphous silica and largely crystalline hafnia", "design": {"dopant": "Al", "codopant": "Zr", "share": 50}, "added_cations_1e14_per_cm2": {"Al": 3.63, "Zr": 3.63}, "method": "Learned potentials made this structure. NEP89 quenched the two films, and PET-MAD relaxed them, and then, with every mass set to 25 u, melted the middle of the stack at 5000 K, held it at 3200 K for 4.5 ps, cooled it to 1400 K in 9 ps and then to 100 K, and relaxed it. r²SCAN at 500 eV (PAW, Γ point, dipole correction) then relaxed it for up to 12 steps, towards 0.12 eV/Å. Atoms tagged 0 stayed where the potentials put them, and those tagged 2 moved as one body. The undoped stacks' and crystalline oxides' values were calculated beforehand in the DFT code, with the same PAW files. A threshold shift is the vacuum step of a blank, which is the same stack with a layer of HfO₂, less this stack's.", "check_against_measurements": "This method missed its check: for six elements, differences between mean shifts were 0.32 V off, where 0.25 was allowed and predicting no change gives 0.44. That supports a large change's direction, and not its size. The other quantities are unchecked. Measured with Al alone, in other stacks: +40 mV for each 10¹⁴/cm² (Suarez-Segovia et al., IEEE Electron Device Letters), and +0.12 V for 0.56 nm of its oxide (Zheng et al., IEEE Transactions on Electron Devices, 2022). No measured shift was compared for Zr.", "limits": "There is no silicon channel, gate metal or fixed charge, and the layer was put at the interface by hand. The potentials have no explicit long-range electrostatics. PET-MAD's energies favour large dipoles more than r²SCAN's do, so it probably exaggerates differences between layers. The slab's free faces can set its gap. The melt's height is fixed by an assumed volume for each oxide, which the added thickness mostly repeats.", "note": "This is one small glass. Its step scatters from glass to glass by 0.6 to 1.2 V, depending on the layer, so only the mean of many is a prediction. A state's shares are as the DFT code divides it among the atoms, and another division would give other shares.", "zero_of_the_shifts": "The blank only adds HfO₂ to HfO₂, which should shift nothing, yet its vacuum step lies 0.26 ± 0.05 V from that of the stack with no layer, for an unknown cause. So the zero of these shifts is unsure by about that much, and those from the blank were mostly more negative than the measured ones.", "threshold_shift_of_all_cells_V": {"mean": 0.092, "standard_error": 0.076, "cells": 128, "mean_from_the_stack_with_no_layer": 0.357}, "r2SCAN": {"vacuum_step_hafnia_less_silica_eV": -2.103, "slab_gap_eV": 4.413, "highest_filled_state_shares": {"Si": 0.0, "O": 0.95, "Hf": 0.02, "Al": 0.0, "Zr": 0.02}, "lowest_empty_state_shares": {"Si": 0.0, "O": 0.39, "Hf": 0.6, "Al": 0.0, "Zr": 0.01}, "threshold_shift_V": 0.308, "largest_force_left_eV_per_angstrom": 0.028, "dopants": {"Al": {"effective_coordination_number": 4.36, "oxygen_bond_angstrom": 1.804, "share_of_its_oxygens_on_Si": 0.24, "share_of_its_oxygens_on_Hf": 0.71}, "Zr": {"effective_coordination_number": 5.22, "oxygen_bond_angstrom": 2.079, "share_of_its_oxygens_on_Si": 0.05, "share_of_its_oxygens_on_Hf": 0.85}}, "Si_O_Si_bridges": 44, "oxygens_on_one_Si": 8, "O_O_bonds": 0}, "structure_from_the_learned_potentials": {"cell_angstrom": [10.5, 10.5, 29.0], "elements": "Si O O Si O O Si O O O O O O O O O O O Si Si O Si O O O O Si Si O O Si O O Si Si O Si O Si Si O O O O Si Si O O O O O O O Si Si O O O Si Si Si O O Si O O O Si O O O Si O O O O Hf O O O O Hf O O O O Hf O O O O O O Hf O Hf O O Hf O O O O Hf Hf Hf Hf Hf O Hf Hf Hf Hf O Hf Hf Hf O Hf O O O O Hf O Hf O O O O O O O O O O Hf O O Hf O Hf O O O Al Zr O O O O O O Zr Al O Al O O Al Zr O O O O Zr", "tags": "0010011010001101100100001001101110110010011110000110110111001001011101011112112111121122221212222122122211212111212211221112211122121222112221121111111111111111111111", "positions_angstrom": [[9.808, 4.388, 6.083], [6.827, 3.411, 7.877], [7.688, 7.103, 12.381], [0.954, 9.727, 6.531], [6.502, 7.398, 5.535], [4.88, 6.667, 9.97], [2.993, 4.51, 9.26], [2.878, 5.903, 8.439], [8.425, 7.574, 9.876], [0.759, 0.532, 5.545], [5.803, 4.938, 6.087], [9.678, 7.114, 7.539], [4.949, 5.866, 12.591], [4.341, 9.91, 10.956], [9.866, 4.404, 7.698], [3.101, 8.412, 9.227], [10.015, 0.372, 12.079], [4.779, 7.23, 7.372], [6.358, 0.833, 6.519], [8.642, 0.448, 11.201], [8.28, 4.0, 5.689], [10.03, 7.358, 5.976], [0.396, 3.266, 5.591], [7.738, 0.859, 7.418], [6.338, 3.802, 10.383], [0.888, 8.255, 5.85], [6.811, 3.658, 6.281], [8.482, 8.099, 11.409], [1.695, 9.63, 11.208], [4.859, 0.7, 7.235], [0.034, 4.094, 9.121], [3.168, 7.544, 11.7], [6.06, 3.476, 12.933], [3.263, 0.778, 7.669], [5.755, 3.086, 9.066], [3.192, 4.918, 10.831], [3.914, 7.117, 8.715], [10.159, 9.804, 7.553], [4.335, 0.957, 10.432], [6.037, 6.415, 6.73], [4.265, 3.652, 8.696], [0.264, 3.86, 12.58], [5.643, 1.531, 9.595], [1.606, 3.736, 9.003], [4.059, 6.223, 11.335], [0.844, 1.93, 6.396], [7.196, 6.24, 7.889], [6.655, 10.052, 5.538], [10.175, 5.834, 5.409], [6.248, 0.335, 16.909], [10.307, 5.296, 10.275], [2.39, 1.992, 6.959], [10.034, 8.253, 11.873], [3.068, 8.895, 10.794], [7.415, 8.677, 5.932], [7.81, 9.583, 11.486], [9.809, 3.014, 10.157], [3.176, 0.969, 9.27], [9.21, 0.554, 8.065], [8.287, 7.394, 8.307], [1.3, 3.951, 13.832], [6.299, 2.237, 5.674], [8.869, 8.301, 5.288], [0.463, 9.535, 12.266], [10.222, 1.77, 7.595], [8.241, 4.303, 11.866], [7.705, 1.7, 11.644], [7.06, 3.158, 11.672], [7.6, 8.695, 7.574], [9.006, 0.437, 9.635], [2.43, 9.941, 7.199], [9.797, 4.16, 11.359], [8.273, 4.769, 14.336], [0.888, 8.579, 16.731], [6.206, 5.441, 20.136], [6.345, 9.079, 23.701], [6.814, 5.619, 13.267], [2.59, 0.113, 16.045], [2.847, 9.081, 23.703], [4.513, 2.123, 14.766], [2.724, 7.926, 19.205], [0.86, 6.49, 16.16], [2.848, 2.068, 19.882], [4.591, 6.676, 21.699], [10.121, 8.043, 19.357], [6.554, 3.932, 16.852], [4.59, 2.678, 23.275], [9.843, 6.64, 23.66], [1.093, 9.4, 21.89], [2.843, 3.827, 23.712], [9.419, 6.791, 16.134], [6.341, 1.385, 23.646], [8.073, 8.74, 18.154], [2.844, 0.016, 22.169], [1.086, 1.43, 21.69], [6.345, 0.016, 22.173], [4.589, 1.425, 21.689], [4.205, 10.288, 18.772], [9.844, 0.02, 22.176], [9.845, 9.083, 23.708], [4.906, 5.471, 18.089], [4.594, 9.398, 21.884], [8.094, 1.429, 21.694], [4.595, 7.932, 23.279], [2.804, 2.437, 16.185], [8.218, 7.161, 19.611], [1.091, 2.678, 23.28], [4.387, 5.973, 16.243], [6.338, 3.827, 23.702], [1.195, 6.689, 19.649], [6.155, 9.454, 18.316], [9.934, 9.719, 18.024], [8.096, 7.932, 23.28], [9.755, 0.309, 20.019], [6.342, 5.267, 22.179], [2.842, 5.267, 22.185], [4.577, 6.795, 19.584], [1.252, 2.366, 17.511], [1.094, 7.934, 23.285], [9.841, 1.388, 23.65], [2.862, 7.249, 16.199], [3.273, 4.394, 16.07], [9.403, 3.945, 16.93], [9.843, 5.27, 22.186], [8.097, 6.678, 21.698], [1.008, 1.664, 19.385], [9.851, 5.603, 20.098], [6.492, 0.342, 19.913], [8.094, 4.152, 21.893], [8.097, 9.401, 21.887], [2.876, 5.572, 20.119], [2.844, 6.639, 23.656], [8.021, 5.526, 18.378], [2.839, 1.385, 23.641], [1.092, 4.154, 21.898], [6.346, 6.636, 23.65], [8.193, 1.713, 19.61], [6.482, 2.862, 19.301], [4.589, 4.149, 21.887], [8.092, 2.681, 23.28], [9.841, 3.829, 23.712], [4.687, 1.638, 19.38], [9.801, 3.021, 19.51], [1.089, 6.681, 21.702], [4.124, 1.902, 11.694], [1.108, 9.863, 15.401], [2.934, 9.153, 17.546], [4.349, 2.251, 17.484], [0.944, 2.712, 14.9], [1.349, 10.326, 18.609], [8.861, 1.101, 17.833], [0.754, 5.579, 17.978], [6.145, 6.151, 15.171], [6.122, 2.082, 16.027], [9.766, 4.578, 18.576], [1.035, 5.367, 14.572], [4.303, 2.842, 13.126], [4.836, 8.051, 17.61], [7.951, 2.015, 15.214], [6.395, 4.515, 18.595], [9.697, 2.109, 16.056], [1.018, 9.412, 13.765], [6.3, 7.966, 19.826], [10.204, 0.136, 16.06], [2.818, 3.701, 13.405], [8.041, 5.364, 16.105]]}, "structure_after_r2SCAN": {"cell_angstrom": [10.5, 10.5, 29.0], "elements": "Si O O Si O O Si O O O O O O O O O O O Si Si O Si O O O O Si Si O O Si O O Si Si O Si O Si Si O O O O Si Si O O O O O O O Si Si O O O Si Si Si O O Si O O O Si O O O Si O O O O Hf O O O O Hf O O O O Hf O O O O O O Hf O Hf O O Hf O O O O Hf Hf Hf Hf Hf O Hf Hf Hf Hf O Hf Hf Hf O Hf O O O O Hf O Hf O O O O O O O O O O Hf O O Hf O Hf O O O Al Zr O O O O O O Zr Al O Al O O Al Zr O O O O Zr", "tags": "0010011010001101100100001001101110110010011110000110110111001001011101011112112111121122221212222122122211212111212211221112211122121222112221121111111111111111111111", "positions_angstrom": [[9.808, 4.388, 6.083], [6.827, 3.411, 7.877], [7.73, 7.16, 12.369], [0.954, 9.727, 6.531], [6.502, 7.398, 5.535], [4.896, 6.666, 9.957], [3.003, 4.517, 9.262], [2.878, 5.903, 8.439], [8.455, 7.602, 9.874], [0.759, 0.532, 5.545], [5.803, 4.938, 6.087], [9.678, 7.114, 7.539], [5.022, 5.88, 12.574], [4.375, 9.925, 10.958], [9.866, 4.404, 7.698], [3.122, 8.42, 9.236], [10.067, 0.41, 12.074], [4.779, 7.23, 7.372], [6.358, 0.833, 6.519], [8.69, 0.484, 11.204], [8.28, 4.0, 5.689], [10.03, 7.358, 5.976], [0.396, 3.266, 5.591], [7.738, 0.859, 7.418], [6.374, 3.816, 10.378], [0.888, 8.255, 5.85], [6.811, 3.658, 6.281], [8.526, 8.15, 11.397], [1.738, 9.651, 11.208], [4.859, 0.7, 7.235], [0.062, 4.115, 9.113], [3.222, 7.56, 11.712], [6.167, 3.524, 12.933], [3.263, 0.778, 7.669], [5.762, 3.097, 9.068], [3.222, 4.932, 10.832], [3.914, 7.117, 8.715], [10.159, 9.804, 7.553], [4.368, 0.971, 10.429], [6.037, 6.415, 6.73], [4.265, 3.652, 8.696], [0.361, 3.967, 12.582], [5.67, 1.54, 9.586], [1.626, 3.736, 8.994], [4.101, 6.232, 11.334], [0.844, 1.93, 6.396], [7.196, 6.24, 7.889], [6.655, 10.052, 5.538], [10.175, 5.834, 5.409], [6.501, 0.58, 16.94], [10.367, 5.338, 10.251], [2.39, 1.992, 6.959], [10.072, 8.299, 11.886], [3.106, 8.906, 10.798], [7.415, 8.677, 5.932], [7.85, 9.628, 11.492], [9.87, 3.047, 10.184], [3.198, 0.979, 9.276], [9.21, 0.554, 8.065], [8.287, 7.394, 8.307], [1.438, 4.071, 13.803], [6.299, 2.237, 5.674], [8.869, 8.301, 5.288], [0.513, 9.576, 12.271], [10.222, 1.77, 7.595], [8.314, 4.356, 11.843], [7.769, 1.744, 11.65], [7.141, 3.208, 11.654], [7.6, 8.695, 7.574], [9.03, 0.464, 9.638], [2.43, 9.941, 7.199], [9.88, 4.219, 11.358], [8.426, 4.907, 14.296], [1.105, 8.745, 16.725], [6.512, 5.689, 20.107], [6.622, 9.332, 23.687], [6.898, 5.671, 13.25], [2.778, 0.276, 16.001], [3.123, 9.335, 23.689], [4.679, 2.241, 14.762], [2.972, 8.129, 19.174], [1.091, 6.659, 16.112], [3.11, 2.158, 19.866], [4.868, 6.93, 21.685], [10.368, 8.245, 19.362], [6.795, 4.115, 16.841], [4.866, 2.932, 23.261], [10.12, 6.893, 23.646], [1.37, 9.654, 21.876], [3.12, 4.08, 23.699], [9.66, 6.958, 16.057], [6.618, 1.639, 23.632], [8.324, 8.912, 18.13], [3.12, 0.269, 22.156], [1.362, 1.684, 21.676], [6.622, 0.27, 22.159], [4.866, 1.679, 21.675], [4.468, 10.464, 18.734], [10.121, 0.274, 22.162], [10.122, 9.337, 23.694], [5.15, 5.659, 18.092], [4.871, 9.652, 21.87], [8.37, 1.683, 21.68], [4.872, 8.186, 23.266], [3.016, 2.624, 16.158], [8.455, 7.356, 19.596], [1.368, 2.932, 23.266], [4.611, 6.166, 16.25], [6.615, 4.08, 23.689], [1.443, 6.897, 19.627], [6.413, 9.644, 18.297], [10.171, 9.903, 18.01], [8.373, 8.186, 23.266], [10.023, 0.538, 20.016], [6.618, 5.52, 22.165], [3.119, 5.521, 22.171], [4.834, 7.016, 19.563], [1.491, 2.556, 17.504], [1.371, 8.188, 23.271], [10.118, 1.641, 23.636], [3.085, 7.436, 16.176], [3.511, 4.584, 16.045], [9.64, 4.141, 16.9], [10.12, 5.523, 22.172], [8.373, 6.932, 21.684], [1.252, 1.845, 19.364], [10.106, 5.809, 20.074], [6.757, 0.554, 19.891], [8.371, 4.406, 21.879], [8.374, 9.655, 21.874], [3.142, 5.801, 20.106], [3.12, 6.893, 23.642], [8.278, 5.736, 18.333], [3.116, 1.638, 23.627], [1.369, 4.407, 21.884], [6.623, 6.89, 23.636], [8.445, 1.937, 19.603], [6.736, 3.084, 19.292], [4.866, 4.403, 21.874], [8.368, 2.934, 23.266], [10.118, 4.083, 23.698], [4.953, 1.816, 19.334], [10.045, 3.243, 19.485], [1.366, 6.934, 21.688], [4.2, 1.92, 11.701], [1.29, 10.01, 15.375], [3.165, 9.345, 17.512], [4.567, 2.449, 17.459], [1.114, 2.856, 14.9], [1.59, 10.513, 18.579], [9.117, 1.289, 17.841], [0.991, 5.788, 17.944], [6.329, 6.29, 15.141], [6.331, 2.28, 15.994], [10.008, 4.788, 18.54], [1.234, 5.5, 14.534], [4.419, 2.894, 13.106], [5.096, 8.229, 17.585], [8.166, 2.194, 15.206], [6.653, 4.725, 18.573], [9.9, 2.278, 16.068], [1.093, 9.478, 13.766], [6.545, 8.2, 19.825], [10.412, 0.302, 16.051], [2.951, 3.772, 13.385], [8.268, 5.547, 16.053]]}, "run_times": ["melt and quench of 2 cells with the learned potential PET-MAD, 64 runs (166 atoms): 2,160 to 4,729 s each on 4 vCPUs (Intel Xeon).", "r²SCAN relaxation, 128 runs (166 atoms): 83 to 837 s each on 16 vCPUs (AMD EPYC, Intel Xeon).", "HSE06 single point, 4 runs (166 atoms): 379 to 714 s each on 16 vCPUs (AMD EPYC, Intel Xeon)."]}